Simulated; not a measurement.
{"formula": "WMnIr6", "space_group": "P-6m2", "property": "magnetic moments under pressure", "method": {"name": "r²SCAN, from cells of slightly less and more volume with the shape and atoms relaxed, at 0 K", "program": "dft", "known_error": "In our tests of r²SCAN on three strongly magnetic metals, the net moment's fall with pressure was within 12% of the measured one in two of them, but three times too small in YFe₂, and in 29 crystals whose d ln m/d ln V was 1 or more, another meta-GGA found no magnetic order in half, and typically differed by a factor of two in the rest."}, "notes": ["The values leave out spin–orbit coupling.", "The remaining notes are on the crystal's structure and ground state.", "r²SCAN can give a metal moments that are too large, or that the real one lacks, and can choose the wrong order."], "caution": "The crystal's structure or ground state is in some doubt; see the notes after the results.", "values": {"log_moment_slope_with_log_volume": 0.97, "hydrostatic_bulk_modulus_GPa": 332}, "structure": {"cell": {"a": 5.484, "c": 4.37}, "sites": [["W", "1a", 0, 0, 0], ["Mn", "1d", "1/3", "2/3", 0.5], ["Ir", "3j", 0.4989, 0.5011, 0], ["Ir", "3k", 0.8322, 0.1678, 0.5]], "relaxed_in": "r²SCAN", "starting_structure": "a calculated one from the Open Quantum Materials Database"}, "ground_state": {"method": "r²SCAN", "program": "dft", "energy_above_hull_meV_per_atom": 0, "magnetic_order": "antiferromagnetic"}, "notes_on_the_results": {"notes": ["With 2% less and more volume (steps of 0.02 in ln V), and the shape and atoms relaxed, in the same magnetic order, the pressure changes by +6.96 and −6.31 GPa, which is a bulk modulus of 332 GPa. Each 1% of volume changes a by 0.35% and c by 0.31%.", "The integral of the spin density's size, which is 0.56 μB per atom, changes by −1.99% when squeezed and by +1.89% when stretched, so d ln m/d ln V is 0.97.", "The remaining notes are on the crystal's structure and ground state.", "A non-collinear magnetic order, of which none was calculated, is likely to be lower."]}, "run_times": {"this_property": ["r²SCAN relaxation in a fixed cell, 6 runs (16 atoms, 392 k-points, spin-polarised): from 42 s (3 steps) to 79 s (4 steps) on 16 vCPUs (Intel Xeon), summing to 6.4 min."]}}